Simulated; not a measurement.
{"formula": "NbCoSi", "space_group": "Pnma", "property": "relaxed structure and formation energy", "method": {"name": "r²SCAN", "program": "dft", "known_error": "On alloys and other crystals with few anions or none in our tests, it missed measured formation enthalpies by 0.05 eV per atom and volumes by 1.5% on average."}, "notes": ["A learned potential took the relaxation's first steps, and DFT finished it. No distortion of lower symmetry was looked for, except any that an order of spins or orbitals brings, so the crystal may be unstable against one.", "The hull is built from a list of measured and predicted phases of these elements, in the same method. Most of those were relaxed by a learned potential and then loosely by DFT, which in a few left the potential's cell as it was.", "In our tests the cohesive energies of 22 transition metals missed by 0.4 eV per atom on average, and a compound carries its elements' errors in proportion.", "The states at the Fermi level are averaged over about 0.1 eV.", "The formation energy is relative to bcc Nb, ferromagnetic fcc Co (lower in r²SCAN than its usual form) and diamond Si.", "r²SCAN puts the magnetic metals Cr, Fe and Co too low in energy beside many of their compounds, so one that has been made can seem unstable, most of all where that element is among its competing phases. In our tests, the formation energies of CoSb, Co₂P, Zr₂Co, HfCo₂, FeGe, FeSi and Cr₃Si lay about 0.1 to 0.2 eV per atom above measured ones, but those of Pt's alloys with Cr or Fe (CrPt₃, FePt, FePt₃ and Fe₃Pt) lay about as far below."], "structure": {"cell": {"a": 6.214, "b": 3.638, "c": 6.998}, "sites": [["Nb", "4c", 0.0192, 0.25, 0.1805], ["Co", "4c", 0.14, 0.25, 0.5633], ["Si", "4c", 0.276, 0.25, 0.8835]], "relaxed_in": "r²SCAN", "before_relaxation": {"source": "a calculated one from the Materials Project", "space_group": "Pnma", "cell": {"a": 6.224, "b": 3.642, "c": 7.021}, "sites": [["Nb", "4c", 0.0197, 0.25, 0.1801], ["Co", "4c", 0.1403, 0.25, 0.5632], ["Si", "4c", 0.2765, 0.25, 0.8832]]}}, "values": {"formation_energy_eV_per_atom": -0.69, "energy_above_hull_meV_per_atom": 0, "cohesive_energy_eV_per_atom": 5.97, "band_gap_eV": 0.0, "states_at_fermi_level_per_eV_per_atom": 0.25, "unenhanced_sommerfeld_coefficient_mJ_per_K2_per_mol_of_atoms": 0.59, "density_g_per_cm3": 7.55, "volume_Å3_per_atom": 13.18, "magnetic_order": "none", "dimensions_of_bonding": 3, "is_polar": false, "nearest_neighbours_Å": {"Co–Si": 2.27, "Nb–Si": 2.62}, "neighbours": {"Nb": "5 Si (3 at 2.62 and 2 at 2.64 Å), 6 Co (2 at 2.74, 1 at 2.78 and 3 at 2.91 Å) and 4 Nb (2 at 3.12 and 2 at 3.26 Å)", "Co": "4 Si (2 at 2.27, 1 at 2.29 and 1 at 2.39 Å), 2 Co at 2.67 Å and 6 Nb (2 at 2.74, 1 at 2.78 and 3 at 2.91 Å) [distorted cuboctahedron]", "Si": "4 Co (2 at 2.27, 1 at 2.29 and 1 at 2.39 Å) and 5 Nb (3 at 2.62 and 2 at 2.64 Å)"}, "shortest_distances_of_other_pairs_Å": {"Si–Si": 3.63}, "lowest_mixture_of_other_formulas": [{"formula": "Nb2CoSi2", "space_group": "Immm", "share_of_atoms": 0.532, "formation_energy_eV_per_atom": -0.686, "structure_is_by_analogy": true}, {"formula": "Nb6Co16Si7", "space_group": "Fm-3m", "share_of_atoms": 0.411, "formation_energy_eV_per_atom": -0.468, "structure_is_from": "the Materials Project"}, {"formula": "Nb5Si3", "space_group": "I4/mcm", "share_of_atoms": 0.057, "formation_energy_eV_per_atom": -0.738, "structure_is_from": "the Materials Project"}], "energy_above_that_mixture_meV_per_atom": -91}, "notes_on_the_results": {"notes": ["Learned potentials relaxed some other structures of this formula and put them higher, and DFT didn't calculate them. The nearest are in space groups F-43m and P-62m, and are estimated to lie about 80 and 105 meV per atom higher.", "The relaxed crystal is itself among the listed phases, one from the Materials Project, and the Materials Project or the COD lists a sample in its space group.", "No lower state came from starting with parallel or opposed spins.", "It has no gap, as the valence and conduction bands overlap, by at least 0.37 eV."]}, "run_times": {"relaxation_and_ground_state": ["r²SCAN single point, 8 runs (12 atoms): from 12 s (240 k-points, light settings) to 2.6 min (224 k-points, spin-polarised, light settings) on 4 vCPUs (AMD EPYC), summing to 10 min.", "r²SCAN single point, 4 runs: from 10 s (12 atoms, 588 k-points) to 40 s (24 atoms, 120 k-points, spin-polarised, light settings) on 16 vCPUs, summing to 93 s.", "r²SCAN relaxation (12 atoms, 250 k-points, 6 steps): 17 s on 16 vCPUs (AMD EPYC).", "r²SCAN single point with band energies, 2 runs (12 atoms, 320 k-points): 8 s (bands at 254 k-points) and 43 s (bands at 763 k-points) on 16 vCPUs (AMD EPYC).", "r²SCAN single point with band energies (12 atoms, 320 k-points, bands at 17 k-points): 25 s on 4 vCPUs (Intel Xeon).", "Together these used 85 vCPU-minutes."]}}